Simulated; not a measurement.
{"formula": "Sr3Th2NpN6", "space_group": "C2/m", "property": "refractive index and optical absorption", "method": {"name": "r²SCAN by independent particles, moved to HSE06's gap, without excitons, local fields, phonons or spin–orbit coupling", "program": "dft", "known_error": "We have no test on magnets, and in our tests on 54 other crystals with direct gaps over 1.2 eV, it missed the refractive index measured below the gap by 3% on average."}, "notes": ["Spin–orbit coupling, which is left out, splits a partly filled f shell, and may change the gap and this spectrum markedly.", "The onsets share the error of HSE06's gap. We have no test on such magnets, and in our tests on four magnetic dioxides of actinides HSE06 missed the measured gap by 0.3 eV on average.", "Coordinates of k are in the reciprocal axes of the conventional cell.", "The remaining notes are on the crystal's structure and ground state.", "A partly filled 5f shell has several states in r²SCAN, and a calculation can end in one that is up to 0.1 eV per atom above the lowest, with another gap and another ranking of the magnetic orders.", "The ground state's moments on neptunium are the spins alone, without the orbital moments that spin–orbit coupling brings. The real moments on neptunium, and their order, may be quite different, or they may vanish.", "r²SCAN puts the filled 5f levels of neptunium too high and the empty ones too low, so the real gap may be much wider than r²SCAN's.", "With spin–orbit coupling a gap in r²SCAN is usually too narrow, so it needn't be nearer the real one than the gap without.", "r²SCAN can choose the wrong magnetic order, or give one to a crystal that really has none."], "caution": "Some of these results are doubtful; see the notes after them.", "structure": {"cell": {"a": 6.382, "b": 11.055, "c": 6.413, "beta": 109.35}, "sites": [["Sr", "2a", 0, 0, 0], ["Sr", "4g", 0, 0.3354, 0], ["Th", "4h", 0, 0.1668, 0.5], ["Np", "2d", 0, 0.5, 0.5], ["N", "4i", 0.244, 0, 0.7081], ["N", "8j", 0.2321, 0.3373, 0.7081]], "relaxed_in": "r²SCAN", "starting_structure": "a calculated one from the Alexandria database"}, "values": {"refractive_index_at_long_wavelengths": 2.67, "electronic_permittivity": 7.11, "refractive_index_at_589_nm": 2.56, "refractive_index_at_589_nm_by_polarisation": {"at 33° from c": 2.5, "along b": 2.59, "at 14° from a": 2.61}, "birefringence_at_long_wavelengths": 0.19, "birefringence_at_589_nm": 0.111, "abbe_number": null, "onset_of_direct_absorption_at_1_per_μm_eV": 1.28, "onset_above_band_gap_eV": 0.01, "onset_of_direct_absorption_at_10_per_μm_eV": 2.7, "direct_absorption_at_589_nm_per_μm": 7.4, "efficiency_of_an_ideal_solar_cell_0.5_μm_thick_by_direct_absorption_percent": 32.5}, "ground_state": {"method": "r²SCAN", "program": "dft", "energy_above_hull_meV_per_atom": 9, "magnetic_order": "ferromagnetic", "kind_of_order_is_decided_in_this_method": false}, "notes_on_the_results": {"notes": ["Every transition is moved up by 0.87 eV, which makes the least direct gap 1.28 eV, as in HSE06. That is also its band gap, to within 0.02 eV.", "The transition across r²SCAN's least direct gap, at the zone-boundary point k = (0, 1, 0), is weak: its Kane energy 2|p|²/m is 0.32 eV, as a mean over polarisations. No transition at that point up to 3.0 eV higher has a mean Kane energy of 1 eV.", "The polarisations' onsets lie close together: their spread, from where one reaches 1 per μm to where all do, is 0.08 eV.", "Up to 8 eV, the mean ε₂, smoothed by 0.1 eV, has peaks of 2.8 at 1.6 eV, 4.0 at 3.9 eV and 6.4 at 6.4 eV.", "Light of 589 nm lies above the direct gap, so the index there is the real part of a complex one, which we haven't tested and which can change fast with the wavelength. The mean index rises by 0.1246 from 656 to 486 nm, for an Abbe number of 12.6, which doesn't count, since the crystal absorbs at or near those wavelengths.", "Sunlight (AM1.5G) offers 36.6 mA/cm² above the band gap of 1.27 eV, of which a film 500 nm thick on a mirror, with no reflection at its front, absorbs 36.1. With only the radiative loss of a perfect absorber with that gap, a film's efficiency would be 32.5%. That is as uncertain as the absorption near the edge.", "The shift exceeds the gap that it corrects, so the strength of the absorption near the edge is uncertain. Where that absorption is strong, the index is uncertain too, even at long wavelengths. In a magnet one shift for all transitions is crude, and those within an ion's own shell, which colour many such crystals, are missing. With Np, spin–orbit coupling could lower the edge by anything from almost nothing to about 1.2 eV, and no value from this spectrum is corrected for that. If p, d or f levels of Np form a band edge, spin–orbit coupling mixes them, which can brighten a weak or forbidden transition, though not one that parity forbids. r²SCAN misplaces the f levels of Np, so the transitions from or to them are unreliable.", "The remaining notes are on the crystal's structure and ground state.", "The magnetic order is undecided, since the lowest states are too close to rank with confidence.", "The gap depends on the order: in r²SCAN and on the same k-points, another state, with opposed spins and no net moment, has a gap that is 0.08 eV wider."]}, "run_times": {"this_property": ["HSE06 single point with band energies, 2 runs (12 atoms, 36 k-points, bands at 4 k-points, spin-polarised): 3.7 to 6.2 min each on 16 vCPUs (Intel Xeon).", "PBEsol+U single point, 2 runs (12 atoms, 18 k-points, spin-polarised): 18 to 24 s each on 4 vCPUs (Intel Xeon).", "PBEsol+U search for the lowest filling of the orbitals (12 atoms, 18 k-points, spin-polarised, light settings): 79 s on 4 vCPUs (Intel Xeon).", "r²SCAN single point with independent-particle optics, 2 runs (12 atoms, 192 k-points, spin-polarised): 85 s (1 k-point for the optics, 66 empty bands) and 11 min (94 empty bands, k·p interpolation between the k-points) on 16 vCPUs (Intel Xeon).", "Together these used 6.2 vCPU-hours."]}}